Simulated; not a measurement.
{"material": "amorphous SiO₂/largely crystalline HfO₂ with an oxide layer of 75% Zr and 25% Y", "family": "dipole layers between amorphous silica and largely crystalline hafnia", "design": {"dopant": "Y", "codopant": "Zr", "share": 75}, "added_cations_1e14_per_cm2": {"Y": 1.81, "Zr": 5.44}, "method": "Learned potentials made this structure. NEP89 quenched the two films, and PET-MAD relaxed them, and then, with every mass set to 25 u, melted the middle of the stack at 5000 K, held it at 3200 K for 4.5 ps, cooled it to 1400 K in 9 ps and then to 100 K, and relaxed it. r²SCAN at 500 eV (PAW, Γ point, dipole correction) then relaxed it for up to 12 steps, towards 0.12 eV/Å. Atoms tagged 0 stayed where the potentials put them, and those tagged 2 moved as one body. The undoped stacks' and crystalline oxides' values were calculated beforehand in the DFT code, with the same PAW files. A threshold shift is the vacuum step of a blank, which is the same stack with a layer of HfO₂, less this stack's.", "check_against_measurements": "This method missed its check: for six elements, differences between mean shifts were 0.32 V off, where 0.25 was allowed and predicting no change gives 0.44. That supports a large change's direction, and not its size. The other quantities are unchecked. Measured with Y alone, in other stacks: −0.14 V for 0.1 nm of its oxide, and −0.22 V for 0.7 nm (Zheng et al., IEEE Transactions on Electron Devices, 2022). No measured shift was compared for Zr.", "limits": "There is no silicon channel, gate metal or fixed charge, and the layer was put at the interface by hand. The potentials have no explicit long-range electrostatics. PET-MAD's energies favour large dipoles more than r²SCAN's do, so it probably exaggerates differences between layers. The slab's free faces can set its gap. The melt's height is fixed by an assumed volume for each oxide, which the added thickness mostly repeats.", "note": "This is one small glass. Its step scatters from glass to glass by 0.6 to 1.2 V, depending on the layer, so only the mean of many is a prediction. A state's shares are as the DFT code divides it among the atoms, and another division would give other shares.", "zero_of_the_shifts": "The blank only adds HfO₂ to HfO₂, which should shift nothing, yet its vacuum step lies 0.26 ± 0.05 V from that of the stack with no layer, for an unknown cause. So the zero of these shifts is unsure by about that much, and those from the blank were mostly more negative than the measured ones. This layer's mean shift is negative from the blank and positive from the stack with no layer, so the calculation doesn't show which way it moves a threshold.", "threshold_shift_of_all_cells_V": {"mean": -0.12, "standard_error": 0.061, "cells": 127, "mean_from_the_stack_with_no_layer": 0.141}, "r2SCAN": {"vacuum_step_hafnia_less_silica_eV": -2.13, "slab_gap_eV": 3.96, "highest_filled_state_shares": {"O": 0.94, "Si": 0.0, "Hf": 0.03, "Zr": 0.02, "Y": 0.01}, "lowest_empty_state_shares": {"O": 0.39, "Si": 0.0, "Hf": 0.6, "Zr": 0.0, "Y": 0.0}, "threshold_shift_V": 0.559, "largest_force_left_eV_per_angstrom": 0.313, "dopants": {"Y": {"effective_coordination_number": 5.13, "oxygen_bond_angstrom": 2.254, "share_of_its_oxygens_on_Si": 0.36, "share_of_its_oxygens_on_Hf": 0.36}, "Zr": {"effective_coordination_number": 5.37, "oxygen_bond_angstrom": 2.097, "share_of_its_oxygens_on_Si": 0.35, "share_of_its_oxygens_on_Hf": 0.55}}, "Si_O_Si_bridges": 43, "oxygens_on_one_Si": 10, "O_O_bonds": 0}, "structure_from_the_learned_potentials": {"cell_angstrom": [10.5, 10.5, 29.0], "elements": "O Si Si O O Si Si O O Si O O O O O O Si Si O O O O O Si O O O O O Si O O Si Si Si O O O O O Si O Si O O Si O Si O O O O O O Si Si Si O Si O Si O O O O O Si Si Si O O O O O O O Hf O O Hf Hf O Hf O Hf O O Hf O O O Hf O O Hf O Hf O O Hf O O O O Hf O O O Hf Hf O O O Hf O Hf O Hf O O O Hf O Hf O Hf O O O Hf O O Hf O O Hf O Hf O O O Hf O O O O O O Zr Zr Zr O O Zr Y O O O O Zr Y O O O O O Zr", "tags": "01110110100100100000110011110000010110001101001101000110001101001101100012212112121121211212222111121122221221122221211121122112121112212211212211111111111111111111111", "positions_angstrom": [[3.617, 1.126, 7.278], [1.621, 1.082, 10.719], [8.039, 0.864, 11.783], [8.212, 1.007, 10.18], [2.63, 7.328, 5.452], [6.958, 5.804, 11.514], [2.576, 8.621, 11.308], [6.095, 4.151, 5.689], [5.715, 6.428, 10.692], [1.507, 3.139, 6.074], [9.418, 0.23, 5.906], [1.879, 8.161, 9.898], [2.141, 4.634, 5.835], [0.182, 6.115, 5.898], [5.958, 2.969, 10.125], [10.441, 2.784, 5.742], [6.279, 2.517, 5.879], [1.749, 6.162, 6.228], [7.219, 9.412, 6.757], [8.988, 1.961, 7.828], [2.058, 10.188, 11.46], [9.362, 1.467, 12.505], [2.459, 2.173, 5.178], [8.832, 9.543, 6.858], [7.43, 7.041, 12.498], [1.524, 10.076, 15.586], [8.854, 7.959, 10.505], [2.256, 7.651, 12.576], [9.32, 8.074, 6.462], [2.61, 7.685, 8.547], [4.846, 8.746, 6.218], [6.202, 2.205, 7.478], [6.778, 5.261, 6.679], [8.478, 8.255, 12.058], [9.443, 6.507, 6.834], [0.29, 1.015, 9.785], [6.762, 1.746, 12.268], [1.699, 2.822, 7.669], [9.465, 6.393, 8.465], [7.808, 2.2, 5.427], [0.02, 2.537, 12.861], [4.203, 8.566, 10.891], [3.26, 8.761, 5.995], [0.124, 6.077, 11.014], [5.09, 1.649, 5.162], [9.194, 1.832, 6.204], [2.818, 1.602, 9.758], [3.153, 10.231, 15.255], [9.324, 9.931, 8.357], [8.165, 5.431, 10.515], [3.969, 6.852, 8.861], [2.619, 8.9, 7.473], [6.53, 4.688, 8.179], [6.598, 4.332, 18.14], [5.811, 3.004, 11.76], [3.077, 2.262, 8.305], [6.088, 8.315, 7.125], [6.265, 6.781, 6.634], [9.369, 6.453, 10.074], [1.321, 2.222, 11.872], [3.602, 1.123, 5.648], [4.336, 2.88, 12.393], [8.343, 5.433, 6.334], [1.749, 6.509, 7.835], [7.898, 9.78, 12.199], [9.777, 8.03, 13.004], [5.746, 3.326, 8.556], [9.353, 0.894, 9.041], [5.024, 7.593, 9.851], [5.972, 8.356, 8.757], [3.092, 10.142, 5.145], [4.138, 3.494, 8.406], [4.404, 2.376, 19.265], [0.328, 7.897, 21.832], [0.376, 9.648, 23.786], [9.209, 7.394, 18.775], [1.742, 9.647, 22.312], [9.19, 2.422, 16.778], [9.348, 4.743, 18.355], [6.991, 2.64, 22.33], [5.441, 7.827, 19.684], [5.58, 0.895, 21.842], [5.362, 4.52, 19.677], [1.525, 8.02, 18.195], [9.583, 4.391, 23.422], [6.526, 2.727, 15.844], [8.435, 9.644, 23.852], [0.278, 4.28, 19.725], [9.834, 0.118, 17.836], [8.102, 4.39, 22.043], [4.065, 7.957, 17.981], [6.991, 6.141, 22.33], [3.178, 9.645, 23.846], [8.437, 6.144, 23.852], [1.742, 2.646, 22.309], [7.177, 0.954, 18.11], [8.328, 9.251, 18.412], [9.55, 2.512, 19.719], [2.054, 4.908, 13.462], [6.994, 9.642, 22.326], [5.338, 6.644, 15.615], [6.835, 9.589, 20.156], [5.621, 2.64, 23.802], [5.575, 4.39, 21.844], [1.741, 6.147, 22.312], [2.857, 7.897, 22.028], [10.302, 6.45, 15.135], [8.105, 7.892, 22.038], [9.581, 7.893, 23.422], [2.765, 2.85, 18.124], [6.597, 6.153, 20.206], [5.577, 7.886, 21.843], [8.436, 2.64, 23.855], [9.583, 0.894, 23.421], [5.622, 6.138, 23.802], [9.129, 6.288, 16.769], [0.326, 4.395, 21.83], [5.766, 0.904, 19.708], [4.119, 6.151, 19.73], [9.513, 9.629, 20.071], [0.378, 2.646, 23.787], [5.801, 4.606, 16.183], [6.817, 2.694, 20.179], [4.324, 4.394, 23.424], [5.62, 9.642, 23.793], [2.807, 9.632, 18.394], [1.171, 6.136, 20.162], [2.859, 0.894, 22.026], [1.58, 2.68, 20.09], [4.324, 7.893, 23.424], [3.869, 10.318, 16.769], [1.576, 9.697, 20.16], [0.184, 0.787, 19.642], [2.855, 4.399, 22.028], [0.377, 6.144, 23.788], [8.129, 3.043, 18.382], [0.33, 0.9, 21.83], [4.326, 0.893, 23.422], [3.448, 0.994, 14.334], [4.341, 9.878, 19.634], [8.108, 0.893, 22.035], [0.284, 7.975, 19.788], [3.179, 2.645, 23.838], [3.178, 6.147, 23.843], [6.557, 8.201, 18.028], [6.441, 4.46, 12.26], [0.743, 2.272, 14.296], [7.64, 5.42, 16.002], [0.362, 5.859, 13.005], [7.592, 1.08, 15.961], [0.399, 1.38, 16.156], [9.997, 4.06, 12.849], [4.146, 4.499, 17.725], [5.326, 8.503, 16.315], [3.503, 6.482, 14.265], [3.81, 8.793, 14.813], [9.367, 0.37, 15.137], [8.828, 8.297, 16.53], [6.568, 9.93, 15.704], [2.753, 6.219, 17.974], [10.231, 8.796, 14.976], [1.568, 4.469, 18.201], [4.3, 4.278, 14.823], [2.52, 6.423, 16.118], [1.706, 0.955, 18.171], [2.255, 2.546, 16.241], [3.043, 2.973, 13.984]]}, "structure_after_r2SCAN": {"cell_angstrom": [10.5, 10.5, 29.0], "elements": "O Si Si O O Si Si O O Si O O O O O O Si Si O O O O O Si O O O O O Si O O Si Si Si O O O O O Si O Si O O Si O Si O O O O O O Si Si Si O Si O Si O O O O O Si Si Si O O O O O O O Hf O O Hf Hf O Hf O Hf O O Hf O O O Hf O O Hf O Hf O O Hf O O O O Hf O O O Hf Hf O O O Hf O Hf O Hf O O O Hf O Hf O Hf O O O Hf O O Hf O O Hf O Hf O O O Hf O O O O O O Zr Zr Zr O O Zr Y O O O O Zr Y O O O O O Zr", "tags": "01110110100100100000110011110000010110001101001101000110001101001101100012212112121121211212222111121122221221122221211121122112121112212211212211111111111111111111111", "positions_angstrom": [[3.617, 1.126, 7.278], [1.656, 1.066, 10.56], [8.225, 1.002, 11.864], [8.663, 1.226, 10.334], [2.63, 7.328, 5.452], [7.102, 5.907, 11.493], [2.641, 8.715, 11.281], [6.095, 4.151, 5.689], [5.776, 6.434, 10.704], [1.507, 3.139, 6.074], [9.418, 0.23, 5.906], [1.929, 8.212, 9.907], [2.141, 4.634, 5.835], [0.182, 6.115, 5.898], [6.172, 2.97, 10.055], [10.441, 2.784, 5.742], [6.279, 2.517, 5.879], [1.749, 6.162, 6.228], [7.219, 9.412, 6.757], [8.988, 1.961, 7.828], [2.105, 10.262, 11.45], [9.285, 1.751, 12.945], [2.459, 2.173, 5.178], [8.832, 9.543, 6.858], [7.496, 7.214, 12.429], [2.404, 10.166, 15.275], [9.021, 8.038, 10.479], [2.293, 7.86, 12.631], [9.32, 8.074, 6.462], [2.61, 7.685, 8.547], [4.846, 8.746, 6.218], [6.202, 2.205, 7.478], [6.778, 5.261, 6.679], [8.658, 8.341, 12.033], [9.443, 6.507, 6.834], [0.56, 0.817, 9.404], [6.855, 1.783, 12.214], [1.699, 2.822, 7.669], [9.465, 6.393, 8.465], [7.808, 2.2, 5.427], [0.197, 2.682, 12.822], [4.254, 8.546, 10.91], [3.26, 8.761, 5.995], [0.355, 6.142, 10.87], [5.09, 1.649, 5.162], [9.194, 1.832, 6.204], [2.948, 1.623, 9.777], [3.981, 10.387, 14.795], [9.324, 9.931, 8.357], [8.333, 5.533, 10.553], [3.969, 6.852, 8.861], [2.619, 8.9, 7.473], [6.53, 4.688, 8.179], [7.461, 4.433, 17.614], [6.017, 3.091, 11.658], [3.077, 2.262, 8.305], [6.088, 8.315, 7.125], [6.265, 6.781, 6.634], [9.528, 6.529, 10.055], [1.001, 2.218, 11.49], [3.602, 1.123, 5.648], [4.49, 3.084, 12.09], [8.343, 5.433, 6.334], [1.749, 6.509, 7.835], [8.172, 9.906, 12.192], [9.96, 8.022, 12.919], [5.746, 3.326, 8.556], [9.501, 0.902, 8.981], [5.05, 7.574, 9.839], [5.972, 8.356, 8.757], [3.092, 10.142, 5.145], [4.138, 3.494, 8.406], [5.321, 2.54, 18.787], [1.281, 8.097, 21.324], [1.33, 9.848, 23.278], [10.04, 7.597, 18.382], [2.695, 9.846, 21.804], [9.958, 2.551, 16.197], [10.176, 4.916, 17.878], [7.944, 2.839, 21.822], [6.368, 8.031, 19.16], [6.533, 1.094, 21.334], [6.293, 4.724, 19.182], [2.406, 8.244, 17.735], [10.536, 4.59, 22.914], [7.318, 2.938, 15.286], [9.388, 9.844, 23.344], [1.142, 4.482, 19.217], [10.77, 0.371, 17.429], [9.056, 4.589, 21.535], [4.958, 8.122, 17.5], [7.944, 6.34, 21.822], [4.131, 9.844, 23.338], [9.39, 6.344, 23.344], [2.695, 2.845, 21.801], [8.067, 1.097, 17.578], [9.209, 9.523, 17.916], [10.489, 2.699, 19.163], [2.559, 5.065, 13.174], [7.947, 9.841, 21.817], [6.042, 6.805, 15.152], [7.772, 9.776, 19.654], [6.574, 2.84, 23.294], [6.529, 4.589, 21.336], [2.694, 6.346, 21.803], [3.81, 8.097, 21.52], [11.067, 6.549, 14.869], [9.059, 8.091, 21.53], [10.534, 8.092, 22.914], [3.654, 3.037, 17.71], [7.539, 6.34, 19.676], [6.53, 8.085, 21.335], [9.389, 2.839, 23.347], [10.536, 1.093, 22.912], [6.575, 6.338, 23.294], [9.841, 6.506, 16.428], [1.279, 4.595, 21.322], [6.696, 1.089, 19.182], [5.047, 6.356, 19.281], [10.432, 9.853, 19.595], [1.331, 2.846, 23.279], [6.569, 4.777, 15.696], [7.762, 2.864, 19.678], [5.277, 4.594, 22.916], [6.574, 9.842, 23.285], [3.727, 9.805, 17.901], [2.104, 6.341, 19.623], [3.813, 1.094, 21.518], [2.504, 2.895, 19.612], [5.278, 8.093, 22.916], [4.797, 10.468, 16.264], [2.517, 9.879, 19.687], [1.138, 0.986, 19.196], [3.808, 4.598, 21.52], [1.33, 6.344, 23.28], [9.002, 3.157, 17.849], [1.284, 1.099, 21.322], [5.279, 1.092, 22.914], [4.086, 1.188, 13.909], [5.282, 10.056, 19.127], [9.061, 1.092, 21.527], [1.156, 8.191, 19.298], [4.132, 2.845, 23.33], [4.132, 6.347, 23.335], [7.45, 8.418, 17.494], [6.677, 4.516, 12.216], [1.315, 2.433, 13.984], [8.363, 5.712, 15.558], [0.8, 5.949, 12.835], [8.453, 1.31, 15.208], [1.222, 1.413, 15.82], [10.281, 4.223, 12.863], [5.001, 4.692, 17.316], [6.189, 8.684, 15.784], [4.134, 6.618, 13.911], [4.625, 8.965, 14.29], [10.31, 0.351, 14.808], [9.747, 8.528, 16.145], [7.44, 10.129, 15.166], [3.592, 6.416, 17.612], [11.17, 8.848, 14.52], [2.43, 4.638, 17.729], [4.9, 4.474, 14.505], [3.249, 6.633, 15.77], [2.662, 1.121, 17.749], [3.002, 2.719, 15.864], [3.499, 3.215, 13.819]]}, "run_times": ["melt and quench of 2 cells with the learned potential PET-MAD, 64 runs (167 atoms): 2,131 to 6,857 s each on 4 vCPUs (AMD EPYC, Intel Xeon).", "r²SCAN relaxation, 127 runs (167 atoms): 118 to 1,053 s each on 16 vCPUs (AMD EPYC, Intel Xeon).", "HSE06 single point, 4 runs (167 atoms): 379 to 1,100 s each on 16 vCPUs (AMD EPYC)."]}